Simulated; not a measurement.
{"formula": "CdSb2O6", "space_group": "P-31m", "property": "Bader charges", "method": {"name": "r²SCAN, with Bader's analysis of the density", "program": "our DFT code", "known_error": "In our tests on over 100 crystals, our DFT code's and VASP's mean charges of an element differed by 0.01 e in the median, and by about 0.3 e at most, in perchlorates, where our DFT code's match a calculation with all the electrons."}, "notes": ["A Bader charge is not an oxidation state: in a salt it's usually smaller, and in an alloy it also counts how the atoms share the space.", "Our own script averages the atoms' charges, and gives any maximum of the density on a bond between two like atoms of a non-metal or metalloid to those atoms.", "The values leave out spin–orbit coupling.", "The remaining notes are on the crystal's structure and ground state.", "The gap of an oxide of Zn, Cd, In or tetravalent Sn in r²SCAN is often half the real one."], "structure": {"cell": {"a": 5.26, "c": 4.827}, "sites": [["Cd", "1a", 0, 0, 0], ["Sb", "2d", "1/3", "2/3", 0.5], ["O", "6k", 0.3657, 0, 0.2764]], "relaxed_in": "r²SCAN", "starting_structure": "a calculated one from the Materials Project"}, "values": {"mean_charges_e": {"Cd": 1.45, "Sb": 3.05, "O": -1.26}, "mean_basin_volumes_Å3": {"Cd": 14.8, "Sb": 9.0, "O": 13.8}}, "ground_state": {"method": "r²SCAN", "program": "our DFT code", "energy_above_hull_meV_per_atom": 0, "magnetic_order": "none"}, "run_times": {"this_property": ["Our DFT code, r²SCAN single point with Bader charges (9 atoms, 392 k-points): 11 s on 4 vCPUs (AMD EPYC)."]}}